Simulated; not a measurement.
{"formula": "Sc4GeSiN2", "space_group": "P-6m2", "property": "relaxed structure and formation energy", "method": {"name": "r²SCAN", "program": "dft", "known_error": "On compounds other than oxides and halides in our tests, it missed measured formation enthalpies by 0.06 eV per atom and volumes by 1.6% on average. Its competing phases and elements may have used any of our builds. Put on one zero, their energies agreed within 0.13 meV per atom in nine of ten, but about one magnetic run in fifty ended in another state."}, "notes": ["A learned potential took the relaxation's first steps, and DFT finished it. No distortion of lower symmetry was looked for, except any that an order of spins or orbitals brings, so the crystal may be unstable against one.", "The hull is built from a list of measured and predicted phases of these elements, in the same method. Most of those were relaxed by a learned potential and then loosely by DFT, which in a few left the potential's cell as it was.", "In our tests the cohesive energies of 22 transition metals missed by 0.4 eV per atom on average, and a compound carries its elements' errors in proportion.", "The states at the Fermi level are averaged over about 0.1 eV.", "A label such as Sc1 counts that element's sites, in the structure's order.", "Our list of phases has no other structure of this formula, so none was compared."], "values": {"formation_energy_eV_per_atom": -1.393, "energy_above_hull_meV_per_atom": 138, "cohesive_energy_eV_per_atom": 5.67, "band_gap_eV": 0.0, "states_at_fermi_level_per_eV_per_atom": 0.26, "unenhanced_sommerfeld_coefficient_mJ_per_K2_per_mol_of_atoms": 0.62, "density_g_per_cm3": 4.22, "volume_Å3_per_atom": 15.18, "magnetic_order": "none", "dimensions_of_bonding": 3, "is_polar": false, "nearest_neighbours_Å": {"Sc–N": 2.22, "Sc–Si": 2.82, "Sc–Ge": 2.86}, "neighbours": {"Sc1": "3 N at 2.24 Å, 3 Si at 2.82 Å and 9 Sc (3 at 3.07 and 6 at 3.23 Å)", "Sc2": "3 N at 2.22 Å, 3 Ge at 2.86 Å and 9 Sc (3 at 3.07 and 6 at 3.23 Å)", "Ge": "6 Sc at 2.86 Å", "Si": "6 Sc at 2.82 Å", "N": "6 Sc (3 at 2.22 and 3 at 2.24 Å) [NSc₆ octahedron, angles 87 to 93°]"}, "shortest_distances_of_other_pairs_Å": {"Ge–Ge": 3.23, "Si–Si": 3.23}, "lowest_mixture_of_other_formulas": [{"formula": "ScN", "space_group": "Fm-3m", "share_of_atoms": 0.5, "formation_energy_eV_per_atom": -2.18, "structure_is_from": "the Materials Project"}, {"formula": "ScGe", "space_group": "Cmcm", "share_of_atoms": 0.25, "formation_energy_eV_per_atom": -0.895, "structure_is_from": "the Materials Project"}, {"formula": "ScSi", "space_group": "Cmcm", "share_of_atoms": 0.25, "formation_energy_eV_per_atom": -0.87, "structure_is_from": "the Materials Project"}], "energy_above_that_mixture_meV_per_atom": 138}, "structure": {"cell": {"a": 3.228, "c": 13.459}, "sites": [["Sc", "2g", 0, 0, 0.3424], ["Sc", "2h", "1/3", "2/3", 0.1608], ["Ge", "1a", 0, 0, 0], ["Si", "1d", "1/3", "2/3", 0.5], ["N", "2i", "2/3", "1/3", 0.2506]], "relaxed_in": "r²SCAN", "before_relaxation": {"source": "a calculated one from the Open Quantum Materials Database", "space_group": "P-6m2", "cell": {"a": 3.22, "c": 13.536}, "sites": [["Sc", "2g", 0, 0, 0.3419], ["Sc", "2h", "1/3", "2/3", 0.1609], ["Ge", "1a", 0, 0, 0], ["Si", "1d", "1/3", "2/3", 0.5], ["N", "2i", "2/3", "1/3", 0.2501]]}}, "notes_on_the_results": {"notes": ["Through its 3 N, each Sc shares edges with 3 Sc, and corners with 9 Sc (Sc–N–Sc 92 to 179°). That count leaves out Ge and Si.", "The formation energy is relative to hcp Sc (ferromagnetic in r²SCAN, unlike the real metal; the moments lower that metal by about 40 meV per Sc atom), diamond Ge, diamond Si and N₂ molecules.", "No lower state came from starting with parallel spins."]}, "run_times": {"relaxation_and_ground_state": ["The learned potential PET-MAD, first guess at the structure, which DFT may not use (8 atoms): 11 s on 4 vCPUs (Intel Xeon).", "r²SCAN single point, 5 runs (8 atoms): from 8 s (363 k-points, light settings) to 20 s (900 k-points) on 4 vCPUs (Intel Xeon), summing to 68 s.", "r²SCAN relaxation (8 atoms, 432 k-points, 5 steps): 21 s on 4 vCPUs (Intel Xeon).", "r²SCAN relaxation (8 atoms, 900 k-points, 4 steps): 10 s on 16 vCPUs (Intel Xeon).", "r²SCAN single point with band energies (8 atoms, 432 k-points, bands at 150 k-points): 31 s on 4 vCPUs (Intel Xeon).", "Together these used 11 vCPU-minutes."]}}